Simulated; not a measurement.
{"formula": "CsZnUSe3", "space_group": "Cmcm", "property": "Bader charges", "method": {"name": "r²SCAN+rVV10, with Bader's analysis of the density", "program": "our DFT code", "known_error": "In our tests on over 100 crystals, our DFT code's and VASP's mean charges of an element differed by 0.01 e in the median, and by about 0.3 e at most, in perchlorates, where our DFT code's match a calculation with all the electrons."}, "notes": ["A Bader charge is not an oxidation state: in a salt it's usually smaller, and in an alloy it also counts how the atoms share the space.", "Our own script averages the atoms' charges, and gives any maximum of the density on a bond between two like atoms of a non-metal or metalloid to those atoms.", "The values leave out spin–orbit coupling.", "The remaining notes are on the crystal's structure and ground state.", "A partly filled 5f shell has several states in r²SCAN, and a calculation can end in one that is up to 0.1 eV per atom above the lowest, with another gap and another ranking of the magnetic orders.", "The ground state's moments on uranium are the spins alone, without the orbital moments that spin–orbit coupling brings. The real moments on uranium, and their order, may be quite different, or they may vanish.", "r²SCAN puts the filled 5f levels of uranium too high and the empty ones too low, so the real gap may be much wider than r²SCAN's.", "The ground state's band edges weren't searched for again with spin–orbit coupling, so its gap with that may be too wide. The ground state's two gaps alone don't show whether spin–orbit coupling has inverted the bands.", "With spin–orbit coupling a gap in r²SCAN+rVV10 is usually too narrow, unless the bands are inverted, so it needn't be nearer the real one than the gap without.", "r²SCAN+rVV10 can choose the wrong magnetic order, or give one to a crystal that really has none."], "structure": {"cell": {"a": 4.23, "b": 15.724, "c": 11.259}, "sites": [["Cs", "4c", 0, 0.26, 0.25], ["Zn", "4c", 0, 0.5409, 0.25], ["U", "4a", 0, 0, 0], ["Se", "4c", 0, 0.9465, 0.25], ["Se", "8f", 0, 0.3779, 0.5663]], "relaxed_in": "r²SCAN+rVV10", "starting_structure": "a calculated one from the Alexandria database"}, "values": {"mean_charges_e": {"Cs": 0.81, "Zn": 0.72, "U": 1.82, "Se": -1.12}, "mean_basin_volumes_Å3": {"Cs": 38.2, "Zn": 14.6, "U": 22.4, "Se": 37.3}}, "ground_state": {"method": "r²SCAN+rVV10", "program": "our DFT code", "energy_above_hull_meV_per_atom": 9, "magnetic_order": "antiferromagnetic"}, "run_times": {"this_property": ["Our DFT code, r²SCAN+rVV10 single point with Bader charges (24 atoms, 60 k-points, spin-polarised): 4.9 min on 16 vCPUs (Intel Xeon)."]}}